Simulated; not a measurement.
{"formula": "Co2CrSi", "space_group": "Fm-3m", "property": "relaxed structure and formation energy", "method": {"name": "r²SCAN", "program": "dft", "known_error": "On magnetic metals in our tests, it missed measured formation enthalpies by 0.08 eV per atom and volumes by 2% on average. Its competing phases and elements may have used any of our builds. Put on one zero, their energies agreed within 0.13 meV per atom in nine of ten, but about one magnetic run in fifty ended in another state."}, "notes": ["A learned potential took the relaxation's first steps, and DFT finished it. No distortion of lower symmetry was looked for, except any that an order of spins or orbitals brings, so the crystal may be unstable against one.", "The hull is built from a list of measured and predicted phases of these elements, in the same method. Most of those were relaxed by a learned potential and then loosely by DFT, which in a few left the potential's cell as it was.", "In our tests the cohesive energies of 22 transition metals missed by 0.4 eV per atom on average, and a compound carries its elements' errors in proportion.", "The states at the Fermi level are averaged over about 0.1 eV.", "Our list of phases has no other structure of this formula, so none was compared.", "The relaxed crystal is itself among the listed phases, one from the Materials Project.", "r²SCAN puts the magnetic metals Cr, Fe and Co too low in energy beside many of their compounds, so one that has been made can seem unstable, most of all where that element is among its competing phases. In our tests, the formation energies of CoSb, Co₂P, Zr₂Co, HfCo₂, FeGe, FeSi and Cr₃Si lay about 0.1 to 0.2 eV per atom above measured ones, but those of Pt's alloys with Cr or Fe (CrPt₃, FePt, FePt₃ and Fe₃Pt) lay about as far below.", "r²SCAN can give a metal moments that are too large, or that the real one lacks, and can choose the wrong order."], "structure": {"cell": {"a": 5.589}, "sites": [["Co", "8c", 0.25, 0.25, 0.25], ["Cr", "4a", 0, 0, 0], ["Si", "4b", 0.5, 0.5, 0.5]], "relaxed_in": "r²SCAN", "before_relaxation": {"source": "a calculated one from the Open Quantum Materials Database", "space_group": "Fm-3m", "cell": {"a": 5.615}, "sites": [["Co", "8c", 0.25, 0.25, 0.25], ["Cr", "4a", 0, 0, 0], ["Si", "4b", 0.5, 0.5, 0.5]]}}, "values": {"formation_energy_eV_per_atom": -0.318, "energy_above_hull_meV_per_atom": 0, "cohesive_energy_eV_per_atom": 4.72, "band_gap_eV": 0.0, "states_at_fermi_level_per_eV_per_atom": 0.51, "unenhanced_sommerfeld_coefficient_mJ_per_K2_per_mol_of_atoms": 1.2, "density_g_per_cm3": 7.53, "volume_Å3_per_atom": 10.91, "magnetic_order": "ferromagnetic", "kind_of_order_is_decided_in_this_method": true, "net_moment_μB_per_formula_unit": 4.0, "dimensions_of_bonding": 3, "is_polar": false, "nearest_neighbours_Å": {"Co–Cr": 2.42, "Co–Si": 2.42}, "neighbours": {"Co": "4 Cr at 2.42 Å, 4 Si at 2.42 Å and 6 Co at 2.79 Å", "Cr": "8 Co at 2.42 Å and 6 Si at 2.79 Å", "Si": "8 Co at 2.42 Å and 6 Cr at 2.79 Å"}, "shortest_distances_of_other_pairs_Å": {"Cr–Cr": 3.95, "Si–Si": 3.95}, "lowest_mixture_of_other_formulas": [{"formula": "CrCoSi", "space_group": "Pnma", "share_of_atoms": 0.75, "formation_energy_eV_per_atom": -0.382, "structure_is_from": "the Materials Project"}, {"formula": "Co", "share_of_atoms": 0.25}], "energy_above_that_mixture_meV_per_atom": -32}, "notes_on_the_results": {"notes": ["The formation energy is relative to ferromagnetic fcc Co (lower in r²SCAN than its usual form), antiferromagnetic bcc Cr and diamond Si."]}, "run_times": {"relaxation_and_ground_state": ["The learned potential PET-OMat, first guess at the structure, which DFT may not use (4 atoms): 10 s on 4 vCPUs (AMD EPYC).", "r²SCAN single point, 14 runs: from 4 s (4 atoms, 6×6×6 k-mesh, spin-polarised) to 14 s (8 atoms, 512 k-points, spin-polarised, light settings) on 4 vCPUs, summing to 1.9 min.", "r²SCAN single point, 2 runs (spin-polarised): 8 s (8 atoms, 1,323 k-points) and 12 s (16 atoms, 256 k-points, light settings) on 16 vCPUs (AMD EPYC).", "r²SCAN relaxation (4 atoms, 1,024 k-points, spin-polarised, 5 steps): 10 s on 4 vCPUs (AMD EPYC).", "r²SCAN relaxation, 2 runs (spin-polarised): 10 s (4 atoms, 17×17×17 k-mesh, 4 steps) and 13 s (8 atoms, 500 k-points, 6 steps) on 16 vCPUs (AMD EPYC).", "r²SCAN single point with band energies, 2 runs (4 atoms, 17×17×17 k-mesh, spin-polarised): 10 s (bands at 11 k-points) and 18 s (bands at 177 k-points) on 4 vCPUs.", "Together these used 22 vCPU-minutes."]}}